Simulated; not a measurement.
{"formula": "MnS6F2", "space_group": "C2/m", "property": "band gap and magnetic moments under pressure", "method": {"name": "r²SCAN+rVV10, from cells of slightly less and more volume with the shape and atoms relaxed, at 0 K", "program": "dft", "known_error": "In our tests of r²SCAN on nine mostly stiff crystals without moments, the gap's dE/d ln V was on average 1.0 eV from the measured one and its dE/dP 7 meV per GPa, though a soft crystal's error per GPa can be many times that, and those tests say nothing of a magnet's slopes."}, "notes": ["Its molecules, chains or layers are only weakly bound to one another, so the modulus, and any slope per GPa, is rough.", "The remaining notes are on the crystal's structure and ground state.", "Without a U, the gap in r²SCAN+rVV10 of a compound with moments on an open d shell can be several times too narrow.", "r²SCAN+rVV10 can choose the wrong magnetic order, or give one to a crystal that really has none."], "caution": "Some of these results are doubtful; see the notes after them.", "structure": {"cell": {"a": 8.962, "b": 10.478, "c": 3.545, "beta": 89.74}, "sites": [["Mn", "2a", 0, 0, 0], ["S", "4i", 0.2938, 0, 0.8662], ["S", "8j", 0.1039, 0.3435, 0.8789], ["F", "4h", 0, 0.1163, 0.5]], "relaxed_in": "r²SCAN+rVV10", "starting_structure": "a calculated one from the Alexandria database"}, "values": {"gap_slope_with_pressure_meV_per_GPa": 13.7, "gap_slope_with_log_volume_eV": -0.44, "least_direct_gap_slope_with_log_volume_eV": null, "log_moment_slope_with_log_volume": 0.04, "hydrostatic_bulk_modulus_GPa": 31.9}, "ground_state": {"method": "r²SCAN+rVV10", "program": "dft", "energy_above_hull_meV_per_atom": 194, "band_gap_eV": 1.63, "magnetic_order": "antiferromagnetic"}, "notes_on_the_results": {"notes": ["With 2% less and more volume (steps of 0.02 in ln V), and the shape and atoms relaxed, in the same magnetic order, the pressure changes by +0.69 and −0.58 GPa, which is a bulk modulus of 31.9 GPa. Each 1% of volume changes a by 0.28%, b by 0.57% and c by 0.15%, and the angles too.", "The r²SCAN+rVV10 gap changes by +11 meV when squeezed and by −6 meV when stretched, so dE/d ln V is −0.44 eV and dE/dP is 13.7 meV per GPa. The two sides differ, so that slope is rough.", "The least direct gap changes by −39 meV when squeezed and by −14 meV when stretched. Those make no single slope. The squeezed side alone gives a dE/d ln V of 1.97 eV and the stretched side −0.71, and neither counts as a result.", "The integral of the spin density's size, which is 0.54 μB per atom, changes by −0.08% when squeezed and by +0.08% when stretched, so d ln m/d ln V is 0.04.", "Its elastic constants didn't settle whether the structure is mechanically stable, and these results are for it with its symmetry kept.", "A slope of under 1 eV in the volume is within the method's error, so even its sign is unsure."]}, "run_times": {"this_property": ["r²SCAN+rVV10 relaxation in a fixed cell, 9 runs (18 atoms, 144 k-points, spin-polarised): from 11 s (2 steps) to 51 s (6 steps) on 16 vCPUs, summing to 3.6 min.", "r²SCAN+rVV10 single point with band energies, 3 runs (18 atoms, 144 k-points, bands at 47 k-points, spin-polarised): 14 to 42 s each on 16 vCPUs, summing to 71 s.", "Together these used 76 vCPU-minutes."]}}